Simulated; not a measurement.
{"formula": "Zn2NiTeO6", "space_group": "C2/c", "property": "lattice thermal conductivity", "of": {"temperature_K": 300}, "method": {"name": "harmonic phonons by finite displacements in r²SCAN+U", "program": "Our DFT code for the forces and phonopy 4.13 for the interpolation, with our own scripts for the force constants and sums", "known_error": "In our tests of r²SCAN, 11 of 136 crystals with a measured structure had an imaginary mode, and in 7 crystals whose lowest mode was at 20i to 73i cm⁻¹, VASP's lay within 9 cm⁻¹ of it."}, "notes": ["Wavevectors q are in the reciprocal axes of the conventional cell.", "The values leave out spin–orbit coupling.", "The remaining notes are on the crystal's structure and ground state.", "In our tests on oxides of divalent Mn or Ni, the gap in r²SCAN with a U was mostly too narrow, by up to 1.8 eV.", "r²SCAN+U can choose the wrong magnetic order, or give one to a crystal that really has none."], "caution": "The crystal's structure or ground state is in some doubt; see the notes after the results.", "values": {"conductivity_W_per_m_K": null}, "structure": {"cell": {"a": 10.149, "b": 8.578, "c": 5.352, "beta": 111.36}, "sites": [["Zn", "8f", 0.2048, 0.091, 0.3667], ["Ni", "4e", 0, 0.4126, 0.25], ["Te", "4e", 0, 0.7572, 0.25], ["O", "8f", 0.1066, 0.4073, 0.9898], ["O", "8f", 0.1155, 0.087, 0.9783], ["O", "8f", 0.1243, 0.2591, 0.5375]], "relaxed_in": "r²SCAN+U (U = 2.4 eV on Ni)", "starting_structure": "a calculated one from the Alexandria database"}, "ground_state": {"method": "r²SCAN+U", "program": "our DFT code", "energy_above_hull_meV_per_atom": 46, "magnetic_order": "ferromagnetic", "kind_of_order_is_decided_in_this_method": false}, "notes_on_the_results": {"notes": ["No conductivity was calculated, since the Boltzmann equation needs every phonon to be real.", "There are imaginary modes at 1 of the 6 wavevectors that were calculated. The lowest calculated mode is 27i cm⁻¹ at the zone-boundary point q = (1, 0, 0). It has 30% of its kinetic energy on Te, 28% on O, 22% on Ni and 20% on Zn, and moves the atoms mostly along b. So the crystal would distort at 0 K, unless zero-point motion prevents it. Heat can make such a structure stable, which harmonic phonons can't show.", "The remaining notes are on the crystal's structure and ground state.", "The magnetic order is undecided, since the lowest states are too close to rank with confidence.", "The gap depends on the order: in r²SCAN+U and on the same k-points, another state, with opposed spins and no net moment, has a gap that is 0.07 eV wider."]}, "run_times": {"this_property": ["Our DFT code, r²SCAN+U single point, 139 runs (spin-polarised): from 21 s (20 atoms, 128 k-points) to 87 s (40 atoms, 64 k-points) on 16 vCPUs (AMD EPYC), summing to 2.2 h.", "Our DFT code, PBEsol+U single point (20 atoms, 45 k-points, spin-polarised): 18 s on 4 vCPUs (AMD EPYC).", "Our DFT code, PBEsol+U single point, 2 runs (20 atoms, spin-polarised): 15 s (175 k-points) and 18 s (240 k-points) on 16 vCPUs (AMD EPYC).", "Our DFT code, PBEsol+U relaxation (20 atoms, 96 k-points, spin-polarised, 6 steps): 18 s on 16 vCPUs (AMD EPYC).", "Our DFT code, PBEsol+U single point with band energies, 2 runs (20 atoms, 175 k-points, spin-polarised): 14 s (bands at 15 k-points) and 30 s (bands at 172 k-points) on 16 vCPUs (AMD EPYC).", "Our DFT code, PBEsol+U DFPT permittivity and Born charges with their ground state (20 atoms, 108 k-points, further k-points of its own for the field's response, spin-polarised): 2.6 min on 16 vCPUs (AMD EPYC).", "phonopy, phonon spectrum and thermal properties from given force constants (20 atoms): 7 s on 4 vCPUs (AMD EPYC).", "phonopy, phonon density of states from given force constants (20 atoms): 4 s on 4 vCPUs (AMD EPYC).", "Together these used 37 vCPU-hours."]}}